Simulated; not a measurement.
{"step": "Mo(NH3)F5* → MoF5* + NH3*", "face": "β-Mo₂N(001)", "about": "Part of a network of reactions for the thermal atomic layer deposition of Mo2N on itself. The slab was cut from the crystal at rev-vdW-DF2's lattice (a = 4.244, c = 7.987 Å), and is 10.3 Å thick, with its lowest 67% of atoms held and Mo and N outermost. In rev-vdW-DF2 it had the lowest surface energy of 12 endings with the film's own formula, of 8 low-index faces that aren't polar, each in its smallest cell. In rev-vdW-DF2's tests of this slab with Cl, CO and an adatom, a finer k-mesh than the energies' moved an energy of adsorption by up to 0.03 eV (1.3%), a wider cell (where the site was the same) by 0.01 eV (0.4%), and more held layers by 0.01 eV (0.6%), where the percentages are of those energies' mean size. In rev-vdW-DF2 3.5% of the bulk crystal's phonon modes are imaginary, down to 125i cm⁻¹, so it may distort, though this slab didn't. By that functional's static energies this ending would take up more N wherever the film is stable, so a lone fragment here binds to a face that would probably be partly covered. Vibrations are taken on a rigid slab, so by the reduced mass the stretch of a bond to one of its N, other than H's, can be a quarter or more too low. The film is taken to be this form of the crystal, though it may grow in another, or be amorphous.", "method": "Plane-wave PAW DFT in our DFT code. rev-vdW-DF2 made the structures and vibrations, from starts that learned potentials proposed, and r²SCAN+rVV10, optB88-vdW and RPBE are single points on those structures. optB88-vdW is close kin to rev-vdW-DF2, so their agreement shows little, and RPBE has no dispersion, so it binds large fragments too weakly. A star marks what is adsorbed. Each fragment is alone in its cell on a clean face, where a film that grows is crowded and rough. Energies are electronic, with no zero-point energy unless they say so. The slab is Mo72N36, with its lowest 72 atoms held, in a cell of 1.08 nm² by 27.5 Å, with a dipole correction. Its k-mesh is 2×2 shifted for structures and 3×3 shifted for energies, which are extrapolated from a Gaussian smearing of 0.2 eV. Each energy had a search for lower electronic states. rev-vdW-DF2's also tested for a magnet, and the other methods have spin only where it found one. Wavenumbers are with the slab held still, so by the reduced mass the stretch of a bond to one of its atoms is too low, by up to about half where that atom is much the lighter. Reactants and products are each at their lowest found, and apart, from runs that aren't among those timed here. For a metal complex that any cycle doses, a whole silane, H2, O2, O3 and N2O, that is only among the forms in which it lands from the gas. Atoms count as bonded within 1.22 times the sum of their covalent radii plus 0.1 Å, and hollows of different stacking aren't told apart.", "search": "The learned potential PET-MAD began 18 scans and 40 guesses with the bonds half made, and refined the lowest, which it also tried at 24 other places. Another learned potential climbed from 32 copies of the lowest tops. DFT tried 1 of the lowest paths, and a lower one may exist. Moves between sites and conformers are taken to be faster than the step. One calculator jumped between all these structures, which is the likely cause of any warning on its trajectory's energy.", "known_errors": ["Against 15 barriers of small molecules on Ru, Rh, Ir and NiAl, derived from measurements (three are those of functionals that match molecular beams, one of them RPBE), the mean absolute error was 0.41 eV (46% of the mean size) in rev-vdW-DF2, 0.50 (55%) in r²SCAN+rVV10, 0.35 (39%) in optB88-vdW and 0.16 (18%) in RPBE. On average rev-vdW-DF2 put the 7 from the gas 0.56 eV (77%) too low, the 5 splittings on the surface 0.29 eV (31%) too low and the 3 recombinations 0.28 eV (22%) too high. In rev-vdW-DF2, 29 differences between them of over 0.2 eV (0.87 on average) were 58% off, and 86% had the right sign. So rev-vdW-DF2 missed our pass mark (0.2 eV and 25%, with differences under 50% off and 85% right in sign). RPBE met it. Trends between faces are barely tested. No measured case had a halogen, a precursor or a large ligand, or was on Mo or a silicide.", "In all 26 whole reactions that were checked against tabulated enthalpies (of metal halides, carbonyls and RuO₄), all four methods put the way from the gaseous precursor to the film too far uphill, by a mean 1.6 to 1.9 eV a molecule (47% to 57% of the mean size). Their spread doesn't show this error, and how it's shared among the steps is unknown.", "A random 162 steps were searched again on PET-MAD alone, about three times as hard and from another seed. In rev-vdW-DF2 its top was over 0.1 eV lower (about 14% of a typical barrier) in 24, and that much higher in 11. Only 10 of the lower ones were converged saddles that lead to the products, and those were at most 0.5 eV lower.", "As a test of the program alone, VASP made r²SCAN+rVV10 single points on the same structures for 1099 steps of smaller fragments without spin. Its barriers differed from our DFT code's by a mean 0.004 eV (0.6% of their mean size), and by at most 0.03."], "outcome": "The top is a saddle that was converged on DFT's forces, with a negative curvature along its mode. DFT relaxations from its two sides gave the structures before and after it. Those could stop at 0.05 eV/Å, so either may be a shelf and no true minimum.", "top_above_the_reactants_eV": {"rev-vdW-DF2": 0.06, "r²SCAN+rVV10": -0.26, "optB88-vdW": 0.02, "RPBE": -0.3, "range": "0.36 eV, 225% of their mean size (0.32 eV without RPBE)"}, "reaction_energy_eV": {"rev-vdW-DF2": -1.49, "r²SCAN+rVV10": -1.81, "optB88-vdW": -1.47, "RPBE": -1.64, "range": "0.34 eV, 21% of their mean size (0.34 eV without RPBE)", "signs": "agree"}, "rates": {"about": "By transition-state theory, at kT/h over the highest in free energy of the top and the two sides, with no tunnelling, diffusion or count of equivalent paths. Where two fragments meet, a constant is per site, and is to be multiplied by both coverages. The adsorbate's atoms vibrate harmonically on a rigid slab, with imaginary modes and those under 50 cm⁻¹ raised to that, which understates the entropy of what is loosely bound.", "°C": [200, 300, 400], "forward": "In every method its free energy only falls, so it's at the theory's ceiling of kT/h, about 1e13 per s.", "backward": {"rev-vdW-DF2_zero_point_change_to_the_top_eV": -0.03, "rev-vdW-DF2_prefactor_over_the_top_at_300_°C_per_s": "5.5e+12", "log10_rate_constant_per_s": {"rev-vdW-DF2": [-4.1, -1.2, 0.8], "r²SCAN+rVV10": [-7.6, -4.1, -1.7], "optB88-vdW": [-4.0, -1.1, 0.9], "RPBE": [-5.8, -2.6, -0.4], "range": [3.6, 3.0, 2.6], "range_without_RPBE": [3.6, 3.0, 2.6]}}}, "in_rev-vdW-DF2": {"apart": {"Mo(NH3)F5*": "Mo to 4 Mo; F to 1 Mo (×4)", "MoF5*": "Mo to 4 Mo; F to 1 Mo (×4)", "NH3*": "N to 1 Mo"}, "along_the_path": {"before": {"eV_against_the_top_on_the_structures_mesh": -0.03, "parting_Mo1–N7_Å": 2.37, "bonded": "Mo to 4 Mo; F to 1 Mo (×4)"}, "top": {"eV_against_the_top_on_the_structures_mesh": 0.0, "parting_Mo1–N7_Å": 2.68, "bonded": "Mo to 4 Mo; F to 1 Mo (×4)"}, "after": {"eV_against_the_top_on_the_structures_mesh": -1.84, "parting_Mo1–N7_Å": 4.61, "bonded": "Mo to 4 Mo; F to 1 Mo (×4); N to 1 Mo"}}, "at_the_top": {"bonds_to_the_slab_Å": {"Mo1–Mo(s)": [2.86, 2.9, 2.96, 3.0], "F2–Mo(s)": [2.06], "F3–Mo(s)": [2.08], "F4–Mo(s)": [2.05], "F5–Mo(s)": [2.07]}, "own_bonds_Å": {"Mo1–F2": 2.08, "Mo1–F3": 2.07, "Mo1–F4": 2.08, "Mo1–F5": 2.09, "Mo1–F6": 1.94}, "bader_charge_e": -1.41, "bader_charges_e": {"Mo1": 1.79, "F2": -0.67, "F3": -0.68, "F4": -0.66, "F5": -0.69, "F6": -0.62, "N7": -0.96}, "work_function_eV": {"clean": 4.15, "with_it": 4.55}, "d_band_centre_of_the_bonded_atoms_when_clean_eV": -0.3, "moment_of_the_cell_μB": 1.1, "largest_move_of_a_slab_atom_Å": 0.13, "wavenumbers_cm-1": "106i 58 87 104 115 135 151 167 174 192 215 235 258 347 362 372 374 393 429 456 458 471 489 543 1016 1589 1599 3368 3503 3509", "structure_Å": "Mo1 0.00 0.00 1.84; F2 -1.40 1.53 1.87; F3 1.34 1.58 1.76; F4 -1.42 -1.52 1.77; F5 1.34 -1.60 1.85; F6 -0.69 -0.13 3.65; N7 1.85 0.07 3.78; H8 2.84 0.09 3.50; H9 1.65 0.89 4.35; H10 1.67 -0.77 4.33; Mo(s) -1.46 -1.47 -0.28; Mo(s) 1.48 1.49 -0.30; Mo(s) -1.43 1.42 -0.19; Mo(s) 1.45 -1.45 -0.21"}}, "notes": ["In r²SCAN+rVV10, RPBE the top lies below the reactants or the products, so the barrier is only the rise to the higher of those."], "doubts": ["Some of these results are doubtful; see the notes after them."], "notes_on_the_results": {"doubts": ["MoF5* has a moment in r²SCAN+rVV10 that differs from rev-vdW-DF2's by over 2 μB, so that energy may include the slab's own magnetism.", "NH3* had the program's warning on its electronic state: density in vacuum.", "The top has a moment in r²SCAN+rVV10 that differs from rev-vdW-DF2's by over 2 μB, so that energy may include the slab's own magnetism.", "The minimum just after the top lies 0.32 eV below the products apart, so the way back from there is that much higher."]}, "run_times": ["a search for a fragment's poses with the learned potential PET-MAD (118 atoms): 2,645 s on 16 vCPUs (Intel Xeon).", "a search for a step's saddles with the learned potential PET-MAD (118 atoms): 2,645 s on 16 vCPUs (Intel Xeon).", "rev-vdW-DF2 search for a saddle and its ends in our DFT code, with the learned potential PET-MAD choosing the steps (118 atoms): 1,072 s on 16 vCPUs (AMD EPYC).", "rev-vdW-DF2 relaxation of a slab in our DFT code (108 atoms): 56 s on 16 vCPUs (AMD EPYC).", "rev-vdW-DF2 single point on a slab in our DFT code, with a search for lower electronic states, 2 runs (108 atoms): 31 to 1,487 s each on 16 vCPUs (AMD EPYC, Intel Xeon).", "r²SCAN+rVV10 single point on a slab in our DFT code, with a search for lower electronic states (108 atoms): 227 s on 16 vCPUs (AMD EPYC).", "optB88-vdW single point on a slab in our DFT code, with a search for lower electronic states (108 atoms): 95 s on 16 vCPUs (Intel Xeon).", "RPBE single point on a slab in our DFT code, with a search for lower electronic states (108 atoms): 122 s on 16 vCPUs (Intel Xeon).", "searches for saddles and their ends with a learned potential, and not DFT (118 atoms): 46 s on one shared H100.", "rev-vdW-DF2 single point on a slab in our DFT code, with a search for lower electronic states (118 atoms): 375 s on 32 vCPUs (Intel Xeon).", "r²SCAN+rVV10 single point on a slab in our DFT code, with a search for lower electronic states (118 atoms): 1,029 s on 32 vCPUs (Intel Xeon).", "optB88-vdW single point on a slab in our DFT code, with a search for lower electronic states (118 atoms): 585 s on 32 vCPUs (Intel Xeon).", "RPBE single point on a slab in our DFT code, with a search for lower electronic states (118 atoms): 277 s on 32 vCPUs (AMD EPYC).", "rev-vdW-DF2 force constants of an adsorbate by finite differences in our DFT code, 2 runs (118 atoms): 1,213 to 1,216 s each on 16 vCPUs (AMD EPYC)."]}